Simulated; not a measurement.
{"formula": "Mg2SiO4", "space_group": "Cmc2_1", "property": "point defect", "of": {"defect": "Ho on Mg's site", "site": ["Mg", "4a", 0, 0.1091, 0]}, "method": {"name": "HSE06 supercell at one k-point, with the atoms held where r²SCAN left them after a search in PBEsol, and corrected for its size, with the 4f electrons of Ho held in the core, as many as Ho³⁺ has", "program": "VASP 6.6.1, with our DFT code for the band gap and the permittivities, and pydefect 0.10.1 for the correction", "known_error": "This sort of defect wasn't checked systematically, but donors' levels deeper than 0.1 eV were 0.3 eV from measured ones on average, and anion vacancies' 0.5 eV; any level at which the 4f shell of Ho gains or loses an electron is missing, and so is any charge that needs one."}, "notes": ["Charges from +1 to −1 were calculated, in a supercell of 112 atoms whose images lie 10.9 Å apart. There, at one mean-value k-point, away from Γ, VASP relaxed twelve defect structures with PBEsol, and then, with r²SCAN, the best at each charge that the defect held. A relaxation stops, often at its first step in the second functional, once it is predicted to gain under 4 meV more in the first or 8 meV in the second, and that gain is counted. One that runs out of steps may have up to 50 meV left. The size correction (after Kumagai and Oba) uses a static permittivity of 10.6 to 18.4 by axis. Of two sites it is on the one that is lowest at a charge of +1, by 1.36 eV in PBEsol. Its other charges were started only there, and on another site its levels may differ.", "The 4f electrons of Ho are held in the core, so any band edge, level or trapping that they would bring is left out.", "This Ho has its usual valence at a charge of +1, so at −1 the last electrons may be trapped on the host's atoms beside it. Only the nearest neighbours are listed, so longer bonds may be left out.", "The remaining notes are on the crystal's structure and ground state.", "The gap in r²SCAN is typically 20 to 30% too narrow, by our tests."], "caution": "Some of these results are doubtful; see the notes after them.", "values": {"host_band_gap_eV": 6.74, "stable_charges": [1, -1], "transition_levels": [{"charges": "+1/-1", "above_valence_band_eV": 5.7, "below_conduction_band_eV": 1.04}]}, "structure": {"cell": {"a": 2.765, "b": 9.376, "c": 9.366}, "sites": [["Mg", "4a", 0, 0.1091, 0], ["Mg", "4a", 0, 0.3613, 0.169], ["Si", "4a", 0, 0.373, 0.8143], ["O", "4a", 0, 0.0061, 0.253], ["O", "4a", 0, 0.2477, 0.361], ["O", "4a", 0, 0.2946, 0.642], ["O", "4a", 0, 0.4548, 0.9776]], "relaxed_in": "r²SCAN", "starting_structure": "a calculated one from the Materials Project"}, "ground_state": {"method": "r²SCAN", "program": "our DFT code", "energy_above_hull_meV_per_atom": 208, "magnetic_order": "none"}, "notes_on_the_results": {"notes": ["VASP then ran HSE06 on three of the defect's structures and on the perfect cell, with the atoms held. Those are the states that were stable in r²SCAN or might become so, and the hybrid hasn't tested any other charge. The valence-band top is the perfect cell's highest level, moved by r²SCAN's step from its k-point to the true top, and the gap of 6.7 eV is HSE06's by our DFT code.", "As the Fermi level rises through the gap, the defect's charge goes from +1 to −1. (+1/−1) lies 5.70 eV above the valence-band top and 1.04 eV below the conduction-band bottom. It takes more than one electron at once (negative U), and there the charge 0 lies 0.26 eV higher.", "Counting from the valence-band top, the study from r²SCAN's energies, in the same gap, has (+1/−1) at 5.78 eV.", "At a charge of +1, it has 8 O at 2.17 to 2.58 Å, where Mg had 8 O at 2.01 to 2.56 Å. At a charge of −1, it has 7 O at 2.26 to 2.42 Å and 1 Si at 2.66 Å, where Mg had 7 O at 2.01 to 2.55 Å, and lies 0.4 Å off the site.", "HSE06 often makes so wide a gap too narrow, by a few tenths of an eV or, in the widest, by over 2 eV, so levels may lie further from one edge or both than is given, and one just inside the true gap may be missed.", "The remaining notes are on the crystal's structure and ground state.", "The crystal lies 208 meV per atom above another structure of this formula, a measured one (COD 9014297) in space group Pnma."]}, "run_times": {"this_property": ["Our DFT code, r²SCAN single point (14 atoms, 80 k-points): 11 s on 4 vCPUs (AMD EPYC).", "Our DFT code, HSE06 single point with band energies (14 atoms, 40 k-points, bands at 1 k-point): 22 s on 16 vCPUs (AMD EPYC).", "Our DFT code, r²SCAN single point with band energies (14 atoms, 225 k-points, bands at 4 k-points): 17 s on 4 vCPUs (AMD EPYC).", "Our DFT code, r²SCAN DFPT Γ-point phonons, permittivity and Born charges with their ground state (14 atoms, 80 k-points, further k-points of its own for the field's response): 29 s on 16 vCPUs (AMD EPYC).", "pydefect, finite-size charge corrections, 13 runs: 1 to 3 s each on 4 vCPUs (AMD EPYC), summing to 27 s.", "Its runs, timed or not, include those on the perfect crystal, and the semilocal search for the defect's structures."]}}